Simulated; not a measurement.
{"formula": "Sr3CaHf4O12", "space_group": "Pm", "property": "point defect", "of": {"defect": "Ca vacancy"}, "method": {"name": "HSE06 supercell at one k-point, with the atoms held where r²SCAN left them after a search in PBEsol, and corrected for its size", "program": "VASP 6.6.1, with our DFT code for the band gap and the permittivities, and pydefect 0.10.1 for the correction", "known_error": "This sort of defect wasn't checked systematically, but donors' levels deeper than 0.1 eV were 0.3 eV from measured ones on average, and anion vacancies' 0.5 eV; it binds localised holes less deeply than our study in r²SCAN, by up to 2 eV in the widest gaps."}, "notes": ["Charges from +2 to −2 were calculated, in a supercell of 80 atoms whose images lie 11.4 Å apart. There, at one mean-value k-point, away from Γ, VASP relaxed 44 defect structures with PBEsol, and then, with r²SCAN, the best at each charge that the defect held. A relaxation stops, often at its first step in the second functional, once it is predicted to gain under 4 meV more in the first or 8 meV in the second, and that gain is counted. One that runs out of steps may have up to 50 meV left. The size correction (after Kumagai and Oba) uses a static permittivity of 26 to 33 by axis.", "At a charge of 0 or above, the vacancy's holes can bond the anions around it in many ways. So further starting structures brought those anions together, or moved one towards the empty site. The most promising new structures, if any, were also relaxed in r²SCAN, and count where it finds them clearly lower. A still lower one isn't ruled out.", "Only the nearest neighbours are listed, so longer bonds may be left out.", "The remaining notes are on the crystal's structure and ground state.", "The gap in r²SCAN is typically 20 to 30% too narrow, by our tests."], "caution": "Some of these results are doubtful; see the notes after them.", "structure": {"cell": {"a": 5.718, "b": 8.121, "c": 5.782, "beta": 90.16}, "sites": [["Sr", "1a", 0, 0, 0], ["Sr", "1a", 0.4846, 0, 0.507], ["Sr", "1b", 0.4981, 0.5, 0.4436], ["Ca", "1b", 0.9856, 0.5, 0.9306], ["Hf", "2c", 0.4928, 0.2525, 0.9738], ["Hf", "2c", 0.9938, 0.2519, 0.4712], ["O", "1a", 0.5635, 0, 0.9655], ["O", "1a", 0.9202, 0, 0.4485], ["O", "1b", 0.0655, 0.5, 0.5124], ["O", "1b", 0.3994, 0.5, 0.9856], ["O", "2c", 0.2092, 0.2093, 0.757], ["O", "2c", 0.2846, 0.2158, 0.2631], ["O", "2c", 0.7085, 0.2872, 0.6882], ["O", "2c", 0.7877, 0.3009, 0.1794]], "relaxed_in": "r²SCAN", "starting_structure": "a calculated one from the Materials Project"}, "values": {"host_band_gap_eV": 5.91, "stable_charges": null, "transition_levels": [{"charges": "+2/+1", "above_valence_band_eV": 0.32, "below_conduction_band_eV": 5.59}, {"charges": "+1/-2", "above_valence_band_eV": null, "below_conduction_band_eV": null}]}, "ground_state": {"method": "r²SCAN", "program": "our DFT code", "energy_above_hull_meV_per_atom": 8, "magnetic_order": "none"}, "notes_on_the_results": {"notes": ["VASP then ran HSE06 on five of the defect's structures and on the perfect cell, with the atoms held. Those are the states that were stable in r²SCAN or might become so, and the hybrid hasn't tested any other charge. The valence-band top is the perfect cell's highest level, moved by r²SCAN's step from its k-point to the true top, and the gap of 5.9 eV is HSE06's by our DFT code. These values leave out spin–orbit coupling, which narrows the ground state's gap by 0.09 eV.", "The study in r²SCAN has these doubts. The closed shell at a charge of 0 came out unstable beside a stable open one, from whose structure it wasn't started. So a lower form or spin of it may have been missed, and its energy and levels aren't settled. With the Fermi level at the valence-band top, Hf on Ca's site and a distant vacancy of Hf together cost 3.9 eV less, so there this vacancy may turn into such a pair. By this method a hole also traps itself in the perfect crystal, by 0.63 eV, so no more than the rest of its depth binds it to the defect. The hybrid ran only on its structures, so a level beside a charge of 0 isn't settled here either.", "As the Fermi level rises through the gap, the defect's charge seems to go from +2 to +1, then −2. (+2/+1) lies 0.32 eV above the valence-band top and 5.59 eV below the conduction-band bottom. (+1/−2) isn't settled, and came out 1.09 eV above the valence-band top and 4.81 eV below the conduction-band bottom. It takes more than one electron at once (negative U), and there the charge 0 lies 0.41 eV higher and −1 lies 0.14 eV higher.", "Counting from the valence-band top, the study from r²SCAN's energies, in the same gap, has (+2/+1) at 0.28 eV; (+1/−1) unsettled at 0.91 eV; (−1/−2) at 1.22 eV. That study's energy at a charge of −1 isn't plain r²SCAN's, whose self-interaction tends to spread a carrier. The trapped hole's energy is taken from its orbital, as calculated in the same structure without that carrier. Not all of that study's levels are settled.", "At a charge of −2, its 8 nearest O (at first 2.39 to 2.87 Å away) move about 0.2 Å outwards. At a charge of +1, with one unpaired electron and 92% of the atoms' spin on two O, one O atom nearby moves 1.0 Å, and then has 1 O at 1.35 Å, while 2 other O atoms move 0.5 to 1.0 Å. At a charge of +2, one O atom nearby moves 2.1 Å towards the site, and then has 2 O at 1.50 Å.", "At a charge of +2, HSE06 leaves a force of 1.5 eV/Å, net of any in the perfect cell, on an atom, so that state might gain up to some tenths of an eV by relaxing. With self-interaction taken out, the study in r²SCAN traps a hole 1.22 eV from the valence-band top, at a charge of −1. Methods can differ by half an eV or more on such a carrier, even on one structure.", "In the study in r²SCAN, the last hole at a charge of +2 is bound hardly more deeply, if at all, than one that traps itself in the perfect crystal, which gains 0.63 eV with its self-interaction avoided. So it may belong or pass to the host, and that charge may not be stable. HSE06 often makes so wide a gap too narrow, by a few tenths of an eV or, in the widest, by over 2 eV, so levels may lie further from one edge or both than is given, and one just inside the true gap may be missed."]}, "run_times": {"this_property": ["Our DFT code, r²SCAN single point (20 atoms, 36 k-points): 29 s on 4 vCPUs (Intel Xeon).", "Our DFT code, HSE06 single point with band energies (20 atoms, 24 k-points, bands at 1 k-point): 89 s on 16 vCPUs (Intel Xeon).", "Our DFT code, r²SCAN single point with band energies (20 atoms, 64 k-points, bands at 4 k-points): 43 s on 4 vCPUs (Intel Xeon).", "Our DFT code, r²SCAN DFPT Γ-point phonons, permittivity and Born charges with their ground state (20 atoms, 36 k-points, further k-points of its own for the field's response): 1.8 min on 16 vCPUs (Intel Xeon).", "pydefect, finite-size charge corrections, 45 runs: 1 to 4 s each on 4 vCPUs, summing to 99 s.", "Its runs, timed or not, include those on the perfect crystal, and the semilocal search for the defect's structures."]}}